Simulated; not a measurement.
{"title": "Si₂H₆(g) + H* → Si₂H₅* + H₂(g), at a surface Si atom that is rebonded to a step on H-covered Si(001)-2×1 with rebonded SB steps", "sort": "exchange with a surface group", "process": "epitaxy on Si from the vapour, or its doping, pretreatment or contamination", "equation": "Si₂H₆(g) + H* → Si₂H₅* + H₂(g)", "surface": "H-covered Si(001)-2×1 with rebonded SB steps: a strip of the top layer, three dimers long, that repeats every eight surface spacings. The steps cross its dimer rows, and the lower terrace's first atoms are bonded to their edges. Each dangling bond bears H. The site is a surface Si atom that is rebonded to a step. In the equation, * marks a group on the surface.", "molecules": ["disilane"], "series": [{"series": "exchange with a surface group, as the face changes (reaction: Si₂H₆(g) + H* → Si₂H₅* + H₂(g); crystal: Si; cover of the other sites: H)", "what_changes": "the face", "here": "(001)-2×1 with rebonded SB steps, at a surface Si atom that is rebonded to a step"}, {"series": "exchange with a surface group, as the reaction changes (crystal: Si; face: (001)-2×1 with rebonded SB steps; cover of the other sites: H; at a surface Si atom that is rebonded to a step)", "what_changes": "the reaction", "here": "Si₂H₆(g) + H* → Si₂H₅* + H₂(g)"}], "method": {"slab": "The slab has 7 atomic layers, and was built at the bulk's r²SCAN+rVV10 lattice constants. Its lowest two layers are held, as is the underside's ending of H. The top's reconstruction and cover were chosen, and weren't tested against others. For this record DFT relaxed all but the 128 held atoms of the slab's 296 (Si₂₀₄H₉₂), in a periodic cell of 15.37 by 30.75 Å at 90° (4.73 nm²) that is 25 Å high.", "dft": "Plane-wave PAW DFT in our DFT code, with a cutoff of 510 eV (around which the plane waves fade out), the single k-point (0.25, 0.25), Gaussian smearing of 0.02 eV and a dipole correction. Each gas is one molecule in a box, at the same cutoff. Structures were converged on r²SCAN+rVV10's own forces, to 0.03 eV/Å unless a doubt says otherwise, by our optimiser, in which a learned potential only chooses the next point. Each energy is then a single point with a search for lower electronic states, magnetic ones included. The values in HSE06-D3(BJ), rev-vdW-DF2, RPBE and ωB97M-V are such single points on r²SCAN+rVV10's structures, and not those methods' own minima or saddles. RPBE has no dispersion term, so can put a state that dispersion binds, as it does a large adsorbed molecule, far too high. The values on a finer k-mesh are single points on the same structures. VASP 6.6.1 repeated r²SCAN+rVV10's single points, with its own PAW datasets and a cutoff of 600 eV.", "search": "Paths were searched with the potential PET-MAD (PET-MAD-S 1.6, learned from r²SCAN without spin), with D3(BJ) added. From 2 choices of reacting atoms it relaxed 112 poses with the bonds half made, tried to climb from 16 of them to saddles, and drove the bonds from 10 other starts, and found 11 paths, repeats included. The choices were of these sorts: the two bonds swap partners; the molecule's Si atom gives one of its own H atoms to the leaving group, and takes the surface's. 3 of the lowest paths were then tried in DFT. The record gives one that runs downhill from the gas if there is one, and otherwise the lowest, preferring those without side reactions. Each saddle has a negative curvature in DFT, and was followed down on both sides. A lower path, or another reaction altogether, may exist. Any barrier between the gas and the path's start wasn't searched for in DFT.", "clusters": "A value “on a cluster” is the slab's in ωB97M-V, plus the named method's less ωB97M-V's on H16Si6, which is cut from each structure around the reacting atoms, with H on its 9 cut bonds. A gas is its own cluster. Those runs are our DFT code's, all-electron and scalar-relativistic, with the functionals in x2c-TZVPPall with added diffuse functions, and with no counterpoise correction. CCSD(T) is on restricted Hartree–Fock orbitals, with a frozen core and frozen natural orbitals, in x2c-TZVPPall, and MP2 adds the step to x2c-QZVPPall with diffuse functions, without extrapolating. Whatever the cluster leaves out, such as most of a molecule's binding by dispersion, stays the hybrid's. As a test of the cut, the change from r²SCAN+rVV10 to ωB97M-V in the barrier differs by 0.03 eV between cluster and slab, or 1% of that value.", "zero_point_terms": "They are harmonic, from the vibrations of 13 atoms at and around the reacting bonds, with all the others held. Each is for r²SCAN+rVV10's own states, and needn't suit a method whose value is between others.", "warnings": "The optimiser's points go through the program's interface for dynamics, which can warn of a trajectory's energy whenever the search jumps to an unrelated structure. A real change of electronic state at a given structure shows against its single point, and is then listed as a doubt."}, "known_errors": ["This sort of step hasn't been checked against measurements. Where 17 of our saddles' energies from the gas were set against experiments, mostly for small molecules on silicon and metals, r²SCAN+rVV10 was off by 0.38 eV on average (70% of their mean size), and too low in 16. On the same structures the error was 0.30 eV (55%) in rev-vdW-DF2, 0.28 eV (51%) in RPBE.", "In 94 random steps of this kind, a second search with two to four times the tries found a path more than 0.1 eV lower, or one with no barrier, in 6, where barriers averaged 1.0 eV. Six slower ones hadn't ended, and neither search can find a mechanism that wasn't among its routes.", "On our structures, mostly of non-metals, VASP's single points repeated 133 of r²SCAN+rVV10's barriers to 0.008 eV on average (1% of their mean size), and 159 reaction energies to 0.012 eV (1%). A finer k-mesh moved such values by under 0.01 eV on average (under 1%), and by 0.17 eV at most.", "Energies are electronic ones, extrapolated to no smearing, with no zero-point, thermal or entropy terms and no spin–orbit coupling. They hold for this slab and coverage, and the slab's size wasn't varied for this case."], "reacting_bonds": {"site_and_mechanism": "the molecule's Si atom gives one of its own H atoms to the leaving group, and takes the surface's", "bonds_to_form": ["Si298–Si23", "Si298–H295", "H300–H299"], "bonds_to_break": ["Si298–H299", "Si298–H300", "Si23–H295"]}, "outcome": "One saddle was found on the path.", "values": [{"quantity": "barrier", "definition": "The energy of the saddle less that of the adsorbed complex. The path itself starts 0.09 eV above the latter, and no barrier between those two was calculated.", "eV": {"r²SCAN+rVV10": 2.14, "CCSD(T) on a cluster": 2.37, "HSE06-D3(BJ)": 2.2, "rev-vdW-DF2": 2.06, "RPBE": 1.88, "ωB97M-V": 2.3, "r²SCAN+rVV10 on a finer k-mesh": 2.14, "r²SCAN+rVV10 in VASP": 2.15}, "agreement": "The slab's 4 methods with dispersion span 0.24 eV, or 11% of r²SCAN+rVV10's value.", "zero_point_term_to_add_eV": {"r²SCAN+rVV10": -0.11}}, {"quantity": "saddle's energy from the gas", "definition": "The energy of the saddle less that of the reactants apart. It's negative where the saddle lies below the gas's level.", "eV": {"r²SCAN+rVV10": 1.76, "CCSD(T) on a cluster": 1.86, "HSE06-D3(BJ)": 1.64, "rev-vdW-DF2": 1.66, "RPBE": 2.23, "ωB97M-V": 1.77, "r²SCAN+rVV10 on a finer k-mesh": 1.76, "r²SCAN+rVV10 in VASP": 1.75}, "agreement": "The slab's 4 methods with dispersion agree on the sign, and span 0.13 eV, or 7% of r²SCAN+rVV10's value. RPBE, without dispersion, has the same sign as r²SCAN+rVV10.", "zero_point_term_to_add_eV": {"r²SCAN+rVV10": -0.08}}, {"quantity": "reverse barrier", "definition": "The energy of the saddle less that of the path's end.", "eV": {"r²SCAN+rVV10": 2.12, "CCSD(T) on a cluster": 2.28, "HSE06-D3(BJ)": 2.2, "rev-vdW-DF2": 2.08, "RPBE": 2.01, "ωB97M-V": 2.14, "r²SCAN+rVV10 on a finer k-mesh": 2.12, "r²SCAN+rVV10 in VASP": 2.12}, "agreement": "The slab's 4 methods with dispersion span 0.12 eV, or 6% of r²SCAN+rVV10's value.", "zero_point_term_to_add_eV": {"r²SCAN+rVV10": -0.02}}, {"quantity": "largest rise", "definition": "Each method's own largest rise from one state to a later one, between the reactants and the products, among the states that it calculated. In r²SCAN+rVV10 it's from the adsorbed complex to the saddle.", "eV": {"r²SCAN+rVV10": 2.14, "CCSD(T) on a cluster": 2.37, "HSE06-D3(BJ)": 2.2, "rev-vdW-DF2": 2.06, "RPBE": 2.23, "ωB97M-V": 2.3, "r²SCAN+rVV10 on a finer k-mesh": 2.14, "r²SCAN+rVV10 in VASP": 2.15}, "agreement": "The slab's 4 methods with dispersion span 0.24 eV, or 11% of r²SCAN+rVV10's value.", "zero_point_term_to_add_eV": {"r²SCAN+rVV10": -0.11}}, {"quantity": "adsorption energy", "definition": "The energy of the adsorbed complex less that of the reactants apart. It's negative where the gas binds, before it reacts. Only places near the reacting sites were searched.", "eV": {"r²SCAN+rVV10": -0.37, "CCSD(T) on a cluster": -0.51, "HSE06-D3(BJ)": -0.56, "rev-vdW-DF2": -0.39, "RPBE": 0.35, "ωB97M-V": -0.53, "r²SCAN+rVV10 on a finer k-mesh": -0.38, "r²SCAN+rVV10 in VASP": -0.39}, "agreement": "The slab's 4 methods with dispersion agree on the sign, and span 0.19 eV, or 51% of r²SCAN+rVV10's value. RPBE, without dispersion, has the opposite sign to r²SCAN+rVV10.", "zero_point_term_to_add_eV": {"r²SCAN+rVV10": 0.03}}, {"quantity": "reaction energy", "definition": "The energy of the products apart less that of the reactants apart. It's negative where the step releases energy. The surface after was relaxed from this path's end, and may not be in its lowest form.", "eV": {"r²SCAN+rVV10": -0.3, "CCSD(T) on a cluster": -0.34, "HSE06-D3(BJ)": -0.49, "rev-vdW-DF2": -0.36, "RPBE": 0.16, "ωB97M-V": -0.28, "r²SCAN+rVV10 on a finer k-mesh": -0.3, "r²SCAN+rVV10 in VASP": -0.3}, "agreement": "The slab's 4 methods with dispersion agree on the sign, and span 0.21 eV, or 70% of r²SCAN+rVV10's value. RPBE, without dispersion, has the opposite sign to r²SCAN+rVV10.", "zero_point_term_to_add_eV": {"r²SCAN+rVV10": -0.11}}, {"quantity": "reaction energy before anything leaves", "definition": "The energy of the path's end less that of the reactants apart.", "eV": {"r²SCAN+rVV10": -0.36, "CCSD(T) on a cluster": -0.42, "HSE06-D3(BJ)": -0.56, "rev-vdW-DF2": -0.42, "RPBE": 0.22, "ωB97M-V": -0.37, "r²SCAN+rVV10 on a finer k-mesh": -0.36, "r²SCAN+rVV10 in VASP": -0.37}, "agreement": "The slab's 4 methods with dispersion agree on the sign, and span 0.20 eV, or 56% of r²SCAN+rVV10's value. RPBE, without dispersion, has the opposite sign to r²SCAN+rVV10.", "zero_point_term_to_add_eV": {"r²SCAN+rVV10": -0.06}}, {"quantity": "desorption energy of what leaves", "definition": "The energy of the products apart less that of the path's end. It includes the surface's relaxation afterwards, and no barrier to it was searched for.", "eV": {"r²SCAN+rVV10": 0.06, "CCSD(T) on a cluster": 0.08, "HSE06-D3(BJ)": 0.08, "rev-vdW-DF2": 0.06, "RPBE": -0.06, "ωB97M-V": 0.09, "r²SCAN+rVV10 on a finer k-mesh": 0.06, "r²SCAN+rVV10 in VASP": 0.06}, "agreement": "The slab's 4 methods with dispersion agree on the sign, and span 0.03 eV. RPBE, without dispersion, has the opposite sign to r²SCAN+rVV10.", "zero_point_term_to_add_eV": {"r²SCAN+rVV10": -0.05}}], "rate_constants": {"about": "log₁₀ of rates in s⁻¹ over one saddle at one site, by harmonic transition-state theory. Each takes its method's energies, and r²SCAN+rVV10's quantum vibrations of the atoms that the zero-point terms cover, with those under 50 cm⁻¹ raised to that. The spread is that of the methods with dispersion. It isn't the whole error, since tunnelling, other paths, anharmonic motion and the other atoms' entropy are left out. None is given where a barrier is too low for the theory, or from a molecule that the method binds by under 3kT. They haven't been checked against measurements, and aren't rates of growth or etching.", "tables": [{"of": "From the gas over the saddle. It's for a free site and an ideal gas at 1 Torr, and holds while adsorbed molecules mostly desorb again. None is given where they would mostly fill the site.", "rates": [{"celsius": 400, "log10_per_second": {"r²SCAN+rVV10": -9.7, "CCSD(T) on a cluster": -10.5, "HSE06-D3(BJ)": -8.8, "rev-vdW-DF2": -9.0, "RPBE": -13.2, "ωB97M-V": -9.8}, "spread_in_decades": 1.7}, {"celsius": 600, "log10_per_second": {"r²SCAN+rVV10": -6.6, "CCSD(T) on a cluster": -7.1, "HSE06-D3(BJ)": -5.8, "rev-vdW-DF2": -6.0, "RPBE": -9.3, "ωB97M-V": -6.6}, "spread_in_decades": 1.3}, {"celsius": 800, "log10_per_second": {"r²SCAN+rVV10": -4.5, "CCSD(T) on a cluster": -5.0, "HSE06-D3(BJ)": -4.0, "rev-vdW-DF2": -4.1, "RPBE": -6.8, "ωB97M-V": -4.6}, "spread_in_decades": 1.0}, {"celsius": 1000, "log10_per_second": {"r²SCAN+rVV10": -3.1, "CCSD(T) on a cluster": -3.5, "HSE06-D3(BJ)": -2.6, "rev-vdW-DF2": -2.7, "RPBE": -5.0, "ωB97M-V": -3.2}, "spread_in_decades": 0.9}]}, {"of": "From the adsorbed complex over the saddle. The molecule can desorb instead, so this doesn't rank gases by how readily they react.", "rates": [{"celsius": 400, "log10_per_second": {"r²SCAN+rVV10": -1.7, "CCSD(T) on a cluster": -3.5, "HSE06-D3(BJ)": -2.2, "rev-vdW-DF2": -1.1, "RPBE": null, "ωB97M-V": -3.0}, "spread_in_decades": 2.4}, {"celsius": 600, "log10_per_second": {"r²SCAN+rVV10": 1.8, "CCSD(T) on a cluster": 0.5, "HSE06-D3(BJ)": 1.5, "rev-vdW-DF2": 2.3, "RPBE": null, "ωB97M-V": 0.9}, "spread_in_decades": 1.8}, {"celsius": 800, "log10_per_second": {"r²SCAN+rVV10": 4.1, "CCSD(T) on a cluster": 3.0, "HSE06-D3(BJ)": 3.8, "rev-vdW-DF2": 4.5, "RPBE": null, "ωB97M-V": 3.3}, "spread_in_decades": 1.5}, {"celsius": 1000, "log10_per_second": {"r²SCAN+rVV10": 5.6, "CCSD(T) on a cluster": 4.7, "HSE06-D3(BJ)": 5.4, "rev-vdW-DF2": 6.0, "RPBE": null, "ωB97M-V": 5.0}, "spread_in_decades": 1.3}]}]}, "states": {"about": "All of these are r²SCAN+rVV10's, unless a key names another method. An atom's number is its place in the cell, and a bonded neighbour is any atom within about 1.3 times the sum of the covalent radii, which at a saddle can be a mere contact. Energies count from the surface before the step, with any arriving gas far away. An imaginary wavenumber is from DFT's curvature along a direction that the optimiser's model gave, so its size is a lower limit. Stiff vibrations are the harmonic ones above 1300 cm⁻¹, of the atoms around the reacting bonds alone. Bader's charges are left out where their basins were doubtful, and on a slab with covalent bonds between like atoms, where their signs can mislead. Löwdin's are on another scale, and are too positive by the electrons that their orbitals miss, as their mean shows. A slab's gap and edges are those of the whole thin slab at its k-points, surface states and underside included, so they aren't the material's own. Those points omit Γ, so they can overstate even the slab's gap, and serve only to compare states. Where a molecule has no bound empty level, its LUMO is a state of its box. The dipole is the whole cell's, and is positive where its positive end is on top.", "in_order": [{"state": "the surface before the step", "is": "a minimum", "lengths_Å": {"Si23–H295": 1.49}, "stiff_vibrations_per_cm": [2156], "bonded_neighbours_Å": {"Si23": "H295 1.49, Si55 2.38, Si54 2.40, Si27 2.50", "H295": "Si23 1.49"}, "loewdin_charges_e": {"Si23": 0.17, "H295": -0.04, "mean of all atoms": 0.04}, "gap_eV": {"r²SCAN+rVV10": 1.42, "HSE06-D3(BJ)": 1.85}, "band_edges_from_the_vacuum_eV": {"r²SCAN+rVV10": {"highest_filled": -5.29, "lowest_empty": -3.87}, "HSE06-D3(BJ)": {"highest_filled": -5.52, "lowest_empty": -3.67}}, "dipole_e_Å": 0.47}, {"state": "the arriving gas", "is": "a molecule of Si₂H₆", "lengths_Å": {"H300–H299": 2.41, "Si298–H299": 1.48, "Si298–H300": 1.48}, "stiff_vibrations_per_cm": [2209, 2214, 2215, 2216, 2224, 2225], "bonded_neighbours_Å": {"Si298": "H301 1.48, H300 1.48, H299 1.48, Si297 2.34", "H299": "Si298 1.48", "H300": "Si298 1.48"}, "loewdin_charges_e": {"Si298": 0.4, "H299": -0.07, "H300": -0.07, "mean of all atoms": 0.05}, "homo_lumo_gap_eV": {"r²SCAN+rVV10": 7.19, "HSE06-D3(BJ)": 7.45}}, {"state": "the adsorbed complex", "is": "a minimum off the path, the lowest that was found with the gas whole, which may lie at another site", "energy_eV": -0.37, "lengths_Å": {"H300–H299": 2.41, "Si298–H299": 1.49, "Si298–H300": 1.49, "Si298–H287": 2.86, "Si297–H287": 2.86}, "stiff_vibrations_per_cm": [2142, 2179, 2188, 2204, 2210, 2212, 2218], "bonded_neighbours_Å": {"H287": "Si19 1.50", "Si297": "H302 1.49, H303 1.49, H304 1.49, Si298 2.35", "Si298": "H300 1.49, H299 1.49, H301 1.49, Si297 2.35", "H299": "Si298 1.49", "H300": "Si298 1.49"}, "loewdin_charges_e": {"H287": -0.07, "Si297": 0.37, "Si298": 0.37, "H299": -0.06, "H300": -0.06, "mean of all atoms": 0.04}, "gap_eV": {"r²SCAN+rVV10": 1.42, "HSE06-D3(BJ)": 1.85}, "dipole_e_Å": 0.47}, {"state": "the path's start", "is": "a minimum", "energy_eV": -0.28, "lengths_Å": {"Si298–Si23": 4.11, "Si298–H295": 3.16, "H300–H299": 2.41, "Si298–H299": 1.49, "Si298–H300": 1.49, "Si23–H295": 1.49}}, {"state": "the saddle", "is": "a saddle", "energy_eV": 1.76, "lengths_Å": {"Si298–Si23": 3.56, "Si298–H295": 2.81, "H300–H299": 1.11, "Si298–H299": 1.64, "Si298–H300": 1.55, "Si23–H295": 1.5}, "angles_deg": {"H299–Si298–Si23": 168, "H300–Si298–Si23": 151, "H295–Si23–Si298": 49, "H299–Si298–H295": 144, "H300–Si298–H295": 175, "Si23–H295–Si298": 108, "Si298–H299–H300": 65, "Si298–H300–H299": 74}, "imaginary_wavenumber_per_cm": 930, "stiff_vibrations_per_cm": [1699, 2033, 2131, 2173, 2202, 2210, 2219], "bonded_neighbours_Å": {"Si23": "H295 1.50, Si55 2.39, Si54 2.39, Si27 2.50", "H295": "Si23 1.50", "Si298": "H301 1.49, H300 1.55, H299 1.64, Si297 2.34", "H299": "Si298 1.64", "H300": "Si298 1.55"}, "loewdin_charges_e": {"Si23": 0.17, "H295": -0.07, "Si298": 0.02, "H299": 0.11, "H300": 0.08, "mean of all atoms": 0.04}, "gap_eV": {"r²SCAN+rVV10": 1.43, "HSE06-D3(BJ)": 1.86}, "dipole_e_Å": 0.56}, {"state": "the path's end", "is": "a minimum", "energy_eV": -0.36, "lengths_Å": {"Si298–Si23": 2.35, "Si298–H295": 1.49, "H300–H299": 0.74, "Si298–H299": 3.43, "Si298–H300": 3.66, "Si23–H295": 3.12}, "stiff_vibrations_per_cm": [2169, 2186, 2194, 2207, 2221, 4378], "bonded_neighbours_Å": {"Si23": "Si298 2.35, Si55 2.39, Si54 2.40, Si27 2.52", "H295": "Si298 1.49", "Si298": "H301 1.49, H295 1.49, Si297 2.34, Si23 2.35", "H299": "H300 0.74", "H300": "H299 0.74"}, "loewdin_charges_e": {"Si23": 0.03, "H295": -0.06, "Si298": 0.24, "H299": 0.04, "H300": 0.02, "mean of all atoms": 0.04}, "gap_eV": {"r²SCAN+rVV10": 1.42, "HSE06-D3(BJ)": 1.86}, "dipole_e_Å": 0.49}, {"state": "the surface after the step", "is": "a minimum", "lengths_Å": {"Si298–Si23": 2.35, "Si298–H295": 1.49, "Si23–H295": 3.15}, "stiff_vibrations_per_cm": [2180, 2187, 2190, 2210, 2220], "bonded_neighbours_Å": {"Si23": "Si298 2.35, Si55 2.39, Si54 2.40, Si27 2.51", "H295": "Si298 1.49", "Si298": "H301 1.49, H295 1.49, Si297 2.35, Si23 2.35"}, "loewdin_charges_e": {"Si23": 0.03, "H295": -0.06, "Si298": 0.25, "mean of all atoms": 0.04}, "gap_eV": {"r²SCAN+rVV10": 1.42, "HSE06-D3(BJ)": 1.85}, "band_edges_from_the_vacuum_eV": {"r²SCAN+rVV10": {"highest_filled": -5.29, "lowest_empty": -3.86}, "HSE06-D3(BJ)": {"highest_filled": -5.52, "lowest_empty": -3.67}}, "dipole_e_Å": 0.48}, {"state": "the leaving gas", "is": "a molecule of H₂", "lengths_Å": {"H300–H299": 0.74}, "stiff_vibrations_per_cm": [4432], "bonded_neighbours_Å": {"H299": "H300 0.74", "H300": "H299 0.74"}, "loewdin_charges_e": {"H299": 0.04, "H300": 0.04, "mean of all atoms": 0.04}, "homo_lumo_gap_eV": {"r²SCAN+rVV10": 10.91, "HSE06-D3(BJ)": 11.49}}]}, "structures": {"about": "Positions in Å of the reacting groups and the atoms that hold them, with the vacuum along +z. The slab is periodic in its plane, so two bonded atoms may be printed a cell apart. The minima and saddles are r²SCAN+rVV10's.", "the path's start": "Si23 7.70 10.64 13.73; Si27 7.75 13.14 13.57; Si54 5.76 9.88 12.55; Si55 9.61 9.85 12.53; H295 7.70 10.15 15.14; Si297 9.88 9.62 17.76; Si298 9.21 11.83 17.36; H299 9.78 12.73 18.40; H300 9.72 12.29 16.03; H301 7.73 11.96 17.36; H302 9.41 8.71 16.68; H303 11.36 9.54 17.83; H304 9.31 9.16 19.05", "the saddle": "Si23 7.69 10.63 13.72; Si27 7.75 13.13 13.57; Si54 5.75 9.87 12.54; Si55 9.61 9.84 12.54; H295 7.66 10.13 15.13; Si297 9.84 9.86 17.56; Si298 9.14 11.92 16.70; H299 9.65 12.24 18.23; H300 10.01 12.96 17.46; H301 7.78 12.24 17.21; H302 9.71 8.82 16.50; H303 11.28 9.98 17.92; H304 9.07 9.40 18.74", "the path's end": "Si23 7.70 10.62 13.76; Si27 7.75 13.13 13.57; Si54 5.77 9.89 12.54; Si55 9.60 9.85 12.53; H295 6.34 8.68 15.79; Si297 9.38 8.24 16.38; Si298 7.52 9.58 15.87; H299 9.43 12.22 16.95; H300 10.01 12.20 16.48; H301 7.26 10.57 16.95; H302 9.95 7.70 15.12; H303 10.44 9.00 17.09; H304 8.96 7.10 17.23"}, "run_times": ["relaxations with the learned potential PET-MAD and D3(BJ) (296 atoms): 41 s on 8 vCPUs (AMD EPYC).", "search for the step's paths with the learned potential PET-MAD and D3(BJ) (304 atoms): 4,953 s on 16 vCPUs (Intel Xeon).", "r²SCAN+rVV10 relaxation in our DFT code, with the learned potential PET-MAD choosing the steps, 5 runs (296 to 304 atoms): 129 to 621 s each on 16 vCPUs (AMD EPYC).", "a run of our DFT code that needed more memory, 10 runs (296 to 304 atoms): 168 to 335 s each on 16 vCPUs (AMD EPYC, Intel Xeon).", "r²SCAN+rVV10 single point in our DFT code, with a search for lower electronic states, 9 runs (296 to 304 atoms): 159 to 1,288 s each on 32 vCPUs (AMD EPYC, Intel Xeon).", "r²SCAN+rVV10 relaxation of a molecule in our DFT code, with the learned potential PET-MAD choosing the steps, 2 runs (2 to 8 atoms): 16 to 31 s each on 8 vCPUs (AMD EPYC, Intel Xeon).", "r²SCAN+rVV10 single point of a molecule in our DFT code, with a search for lower electronic states, 4 runs (2 to 8 atoms): 19 to 38 s each on 8 vCPUs (AMD EPYC, Intel Xeon).", "r²SCAN+rVV10 search for saddles and their ends in our DFT code, with the learned potential PET-MAD choosing the steps (304 atoms): 4,100 s on 16 vCPUs (Intel Xeon).", "rev-vdW-DF2 single point of a molecule in our DFT code, with a search for lower electronic states, 2 runs (2 to 8 atoms): 11 to 19 s each on 8 vCPUs (AMD EPYC).", "RPBE single point of a molecule in our DFT code, with a search for lower electronic states, 2 runs (2 to 8 atoms): 6 to 10 s each on 8 vCPUs (AMD EPYC).", "HSE06-D3(BJ) single point of a molecule in our DFT code, with a search for lower electronic states, 2 runs (2 to 8 atoms): 13 to 17 s each on 8 vCPUs (AMD EPYC).", "ωB97M-V single point of a molecule in our DFT code, with a search for lower electronic states, 2 runs (2 to 8 atoms): 54 s each on 8 vCPUs (AMD EPYC, Intel Xeon).", "rev-vdW-DF2 single point in our DFT code, with a search for lower electronic states (296 atoms): 148 s on 32 vCPUs (AMD EPYC).", "RPBE single point in our DFT code, with a search for lower electronic states (296 atoms): 235 s on 16 vCPUs (AMD EPYC).", "HSE06-D3(BJ) single point in our DFT code, with a search for lower electronic states (296 atoms): 47 s on one H200.", "ωB97M-V single point in our DFT code, with a search for lower electronic states (296 atoms): 210 s on one H200.", "a run of our DFT code that needed more memory, 2 runs (296 to 302 atoms): 440 to 448 s each on 60 vCPUs (Intel Xeon).", "rev-vdW-DF2 single points on 4 structures in our DFT code, with a search for lower electronic states (304 atoms): 745 s on 32 vCPUs (AMD EPYC).", "RPBE single points on 4 structures in our DFT code, with a search for lower electronic states (304 atoms): 1,109 s on 16 vCPUs (AMD EPYC).", "HSE06-D3(BJ) single points on 4 structures in our DFT code, with a search for lower electronic states (304 atoms): 181 s on one H200.", "ωB97M-V single points on 4 structures in our DFT code, with a search for lower electronic states (304 atoms): 849 s on one H200.", "r²SCAN+rVV10 single points on 4 structures in our DFT code, with a search for lower electronic states (304 atoms): 6,281 s on 32 vCPUs (Intel Xeon).", "r²SCAN+rVV10 force constants by finite differences in our DFT code, 5 runs (296 to 304 atoms): 1,443 to 3,959 s each on 16 vCPUs (AMD EPYC).", "r²SCAN+rVV10 force constants by finite differences in our DFT code, 2 runs (2 to 8 atoms): 48 to 80 s each on 8 vCPUs (AMD EPYC).", "single points of a molecule or a capped cluster in HSE06-D3(BJ), ωB97M-V, r²SCAN+rVV10, in a triple-zeta basis, in our DFT code, 7 runs (2 to 22 atoms): 5 to 22 s each on 8 vCPUs (AMD EPYC).", "CCSD(T) of a molecule or a capped cluster in a triple-zeta basis, with MP2 in a quadruple-zeta one, in our DFT code, 3 runs (2 to 14 atoms): 6 to 48 s each on 8 vCPUs (AMD EPYC).", "CCSD(T) of a molecule or a capped cluster in a triple-zeta basis, with MP2 in a quadruple-zeta one, in our DFT code, 4 runs (20 to 22 atoms): 74 to 102 s each on 16 vCPUs (AMD EPYC)."]}